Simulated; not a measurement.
{"formula": "Ba2InO3F", "space_group": "P4/nmm", "property": "point defect", "of": {"defect": "Cl on O's site", "site": ["O", "2c", 0.25, 0.25, 0.9179]}, "method": {"name": "r²SCAN supercell at one k-point, searched from several starting structures in PBEsol, relaxed in VASP, given its energies by single points in our DFT code, corrected for its size, and set against HSE06's band edges", "program": "VASP 6.6.1 for the supercells' structures, with our DFT code for their energies, our DFT code for the band edges and the permittivity, and pydefect 0.10.1 for the correction", "known_error": "Twenty donors' levels were 0.15 eV from measured ones on average, but the seven deeper than 0.1 eV were 0.4 off and the worst 1.4; formation energies were 0.5 eV off for Schottky and Frenkel pairs, nearly all in halides, and a like calculation of neutral oxygen vacancies was 0.8 eV off. All those tests but the oxygen vacancies' had VASP's energies for the supercells, and not our DFT code's. The cells weren't relaxed again in our DFT code, which would usually change the energies only slightly."}, "notes": ["The remaining notes are on the crystal's structure and ground state.", "The gap in r²SCAN is typically 20 to 30% too narrow, by our tests."], "caution": "Some of these results are doubtful; see the notes after them.", "values": {"host_band_gap_eV": 3.62, "stable_charges": null, "transition_levels": [{"charges": "+1/0", "above_valence_band_eV": null, "below_conduction_band_eV": null}], "formation_energy_with_fermi_level_at_valence_band_top_eV": {"+1": -0.91, "0": null}, "formation_energy_with_fermi_level_in_mid_gap_eV": 0.9, "growth_for_these_energies": {"favours_the_defect": "most", "chemical_potentials_from_elements_at_0_K_eV": {"Cl": -3.4, "O": -3.17}, "in_equilibrium_with": ["elemental In", "solid BaF₂ from the Materials Project", "solid Ba₂InO₃Cl from the Materials Project"]}}, "structure": {"origin_choice": 2, "cell": {"a": 4.178, "c": 13.923}, "sites": [["Ba", "2c", 0.25, 0.25, 0.1021], ["Ba", "2c", 0.25, 0.25, 0.3801], ["In", "2c", 0.25, 0.25, 0.7663], ["O", "2c", 0.25, 0.25, 0.9179], ["O", "4f", 0.75, 0.25, 0.2591], ["F", "2c", 0.25, 0.25, 0.5743]], "relaxed_in": "r²SCAN", "starting_structure": "a calculated one from the Materials Project"}, "ground_state": {"method": "r²SCAN", "program": "our DFT code", "energy_above_hull_meV_per_atom": 0, "magnetic_order": "none"}, "notes_on_the_results": {"notes": ["Charges from +1 to −1 were calculated, in a supercell of 112 atoms whose images lie 11.8 Å apart. There, at one mean-value k-point, away from Γ, VASP relaxed ten defect structures with PBEsol, and then, with r²SCAN, the best at each charge that the defect held. A relaxation stops, often at its first step in the second functional, once it is predicted to gain under 4 meV more in the first or 8 meV in the second, and that gain is counted. One that runs out of steps may have up to 50 meV left. The size correction (after Kumagai and Oba) uses a static permittivity of 15 to 23 by axis. Of two sites it is on the one that is lowest at a charge of +1, by 1.44 eV in PBEsol. Its other charges were started only there, and on another site its levels may differ.", "Aligned by the mean electrostatic potential, HSE06's valence-band top lies 0.61 eV below r²SCAN's, and its conduction-band bottom 0.21 eV above r²SCAN's, whose gap is 2.80 eV with the supercell's settings. Unless it is said below, a deep level stays put while those edges move, so its depth changes by that edge's shift.", "The formation energies and levels are from single points in our DFT code with r²SCAN, at the same k-point, on the structures that VASP relaxed: the perfect cell's and the defect's at charges of +1, 0 and −1. The elements' energies are our DFT code's too, as the chemical potentials are. The structures, the spins, the orbitals that decide which states count and the trapped electron's binding are VASP's. So are r²SCAN's own gap and band edges above.", "The level (+1/0) isn't settled: at a charge of 0, the search for a trapped electron found only one that has at most a quarter of its orbital on any one atom, and whose depth this method can't give. Whatever that state's energy, the charges +1 and −1 cross 3.07 eV above the valence-band top and 0.55 eV below the conduction-band bottom, so the donor level is at least that deep.", "At a charge of +1, it has 1 In at 2.58 Å and 5 Ba at 2.82 to 3.14 Å, where O had 1 In at 2.11 Å and 5 Ba at 2.56 to 2.97 Å. At a charge of −1, it has 5 Ba at 2.91 to 3.05 Å, 1 In at 3.07 Å and 4 O at 3.19 to 3.27 Å, where O had 1 In at 2.11 Å, 5 Ba at 2.56 to 2.97 Å and 4 O at 3.23 Å, and one F atom has moved 2.4 Å off its site.", "At a charge of −1 the extra electrons spread widely from each of the search's usual starting structures that settled in PBEsol, whose conduction band lies too low. So three distorted starting structures were relaxed again at a k-point where that band lies 0.98 eV higher. The lowest structure that kept those electrons localised was relaxed in r²SCAN at the usual k-point, and kept them there too.", "These further numbers aren't settled. A state at a charge of 0 isn't counted, since a carrier might trap itself more deeply. If it is counted, then by r²SCAN's own states, at +1, 0 and −1, the metastable (+1/0) lies 0.05 eV below the conduction-band bottom. At a charge of 0 the search for a trapped electron found one that is bound by 0.00 eV, but only 16% of it lies on its leading atom. The distortion that traps the electron costs 0.64 eV, so that its light would peak at 2.98 eV.", "Whether a charge more negative than 0 is stable isn't known, since that turns on an energy that this method can't give.", "These numbers aren't settled, and are only for information. The charges that came out stable are +1 and −1. With the Fermi level at the valence-band top, the formation energy came out at 2.70 eV or less at a charge of 0 and 5.23 eV at −1. A bound isn't a run's energy, but that of the next charge with a weakly bound carrier added. Counted from the valence-band top, the runs put the level (+1/−1) at 3.07 eV.", "Cl₂, F₂ and O₂ are taken as no richer than at 1000 K and 1 bar, and all else is at 0 K. With the Fermi level less than 0.91 eV above the valence-band top its energy is below zero, so it would form until it had pushed the Fermi level back. The supercell's shape and volume were held, and the strain around this Cl reaches its images, so the formation energies may be too high or too low.", "Only the nearest neighbours are listed, so longer bonds may be left out. HSE06 often makes so wide a gap too narrow, by a few tenths of an eV or, in the widest, by over 2 eV, so levels may lie further from one edge or both than is given, and one just inside the true gap may be missed. The edges' error also passes into the formation energies of charged states, and of those with a shallow or localised carrier."]}, "run_times": {"this_property": ["Our DFT code, r²SCAN single point (14 atoms, 36 k-points): 6 s on 4 vCPUs (AMD EPYC).", "Our DFT code, HSE06 single point with band energies (14 atoms, 36 k-points, bands at 1 k-point): 43 s on 16 vCPUs (AMD EPYC).", "Our DFT code, r²SCAN single point with band energies (14 atoms, 147 k-points, bands at 4 k-points): 11 s on 4 vCPUs (AMD EPYC).", "Our DFT code, r²SCAN DFPT Γ-point phonons, permittivity and Born charges with their ground state (14 atoms, 36 k-points, further k-points of its own for the field's response): 23 s on 16 vCPUs (AMD EPYC).", "pydefect, finite-size charge corrections, 13 runs: 2 to 3 s each on 4 vCPUs (AMD EPYC), summing to 37 s.", "Our DFT code, r²SCAN single point, 4 runs (112 atoms, 1 k-point): from 2.4 min (charged cell) to 6.2 min (spin-polarised) on 4 vCPUs (Intel Xeon), summing to 14 min.", "Its runs, timed or not, include those on the perfect crystal, and any on an element, but not those behind its hull of competing phases."]}}